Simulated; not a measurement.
{"formula": "AgSbTeSe", "space_group": "Cm", "property": "plasma frequency and Fermi velocity", "method": {"name": "r²SCAN+rVV10", "program": "The DFT code and BoltzTraP2 26.3.1", "known_error": "In our tests on 28 metals, its plasma frequencies missed the measured ones by 13% in the median and were mostly too high, most of all in the magnets Fe and FeSn, at 1.7 and 2.6 times the measured."}, "notes": ["The remaining notes are on the crystal's structure and ground state.", "r²SCAN+rVV10 puts Cu's and Ag's filled d levels too high, so such a compound's gap is typically 0.6 to 1.1 eV too narrow, and can close."], "caution": "Some of these results are doubtful; see the notes after them.", "values": {"plasma_frequency_eV": null, "rms_fermi_velocity_1e5_m_per_s": null, "resistivity_times_mean_free_path_1e-16_ohm_m2": null}, "structure": {"cell": {"a": 6.103, "b": 6.004, "c": 5.957, "beta": 90.73}, "sites": [["Ag", "2a", 0, 0, 0], ["Sb", "2a", 0.4381, 0, 0.4633], ["Te", "2a", 0.909, 0, 0.5341], ["Se", "2a", 0.4416, 0, 0.0413]], "relaxed_in": "r²SCAN+rVV10", "starting_structure": "a calculated one from the Alexandria database"}, "ground_state": {"method": "r²SCAN+rVV10", "program": "dft", "energy_above_hull_meV_per_atom": 80, "magnetic_order": "none"}, "notes_on_the_results": {"notes": ["The sums over the Fermi surface are at 300 K, without spin–orbit coupling. The plasma frequency is Drude's, unscreened. All electrons are taken to have one mean free path λ, which isn't calculated. Correlations that make electrons heavier are left out. The figures below failed a check, so they are only a guide, and aren't given as values.", "The plasma frequency is 0.48 eV along b, 0.22 at 20° from [101] and 0.17 at 22° from [10−1], with a root mean square of 0.32. The root-mean-square velocity is 3.49 × 10⁵ m/s. On their own k-mesh, these sums have 0.009 states per eV and atom at the Fermi level.", "The resistivity times λ is 934 × 10⁻¹⁶ Ω m² along b, 3400 at 12° from [101] and 4900 at 14° from [10−1], with a harmonic mean of 1900. A product of over 999 isn't given as a value, since it is only rough, and the k-mesh's noise can make it far too low.", "With under 0.02 states per eV and atom at the Fermi level the sums are unsure, since the k-meshes may miss or misjudge such small pockets of carriers. The valence and conduction bands overlap by next to nothing, if at all, so the number of carriers depends strongly on the temperature.", "These figures aren't settled: between the two densest k-meshes that were used, the lowest, the middle and the highest plasma frequency differ by 0.02, 0.05 and 0.06 eV, and their root mean square by 14%.", "A plasma frequency under 0.2 eV may be mostly the k-mesh's noise.", "These figures fail our check of the slopes at some points, where the interpolated ones are about 8% too shallow.", "The remaining notes are on the crystal's structure and ground state.", "Another structure of this formula, one from the Materials Project in space group P4/mmm, lies 5 meV per atom below the crystal."]}, "run_times": {"this_property": ["r²SCAN+rVV10 single point with band energies (4 atoms, 200 k-points, bands at 185 k-points): 19 s on 4 vCPUs (AMD EPYC).", "r²SCAN+rVV10 single point with band energies, 12 runs (4 atoms, 200 k-points): from 8 s (bands at 320 k-points) to 28 s (bands at 1,857 k-points) on 16 vCPUs (AMD EPYC), summing to 3.4 min.", "BoltzTraP2, band interpolation and Boltzmann transport, 3 runs (4 atoms, 4 bands): from 4 s (185 irreducible k-points) to 10 s (1,328 irreducible k-points) on 4 vCPUs (AMD EPYC), summing to 19 s.", "BoltzTraP2, band interpolation and Boltzmann transport, 2 runs (4 atoms, 4 bands): 44 s (3,714 irreducible k-points) and 6.0 min (10,247 irreducible k-points) on 32 vCPUs (AMD EPYC).", "Together these used 4.5 vCPU-hours."]}}